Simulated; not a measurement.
{"formula": "ZnTi2Se4", "space_group": "Fd-3m", "property": "relaxed structure and formation energy", "method": {"name": "r²SCAN", "program": "dft", "known_error": "On compounds other than oxides and halides in our tests, it missed measured formation enthalpies by 0.06 eV per atom and volumes by 1.6% on average. Its competing phases and elements may have used any of our builds. Put on one zero, their energies agreed within 0.13 meV per atom in nine of ten, but about one magnetic run in fifty ended in another state."}, "notes": ["A learned potential took the relaxation's first steps, and DFT finished it. No distortion of lower symmetry was looked for, except any that an order of spins or orbitals brings, so the crystal may be unstable against one.", "The hull is built from a list of measured and predicted phases of these elements, in the same method. Most of those were relaxed by a learned potential and then loosely by DFT, which in a few left the potential's cell as it was.", "In our tests the cohesive energies of 22 transition metals missed by 0.4 eV per atom on average, and a compound carries its elements' errors in proportion.", "The states at the Fermi level are averaged over about 0.1 eV.", "The formation energy is relative to hcp Zn, ω-Ti (lower in r²SCAN than its usual form) and trigonal Se.", "Our list of phases has no other structure of this formula, so none was compared.", "Without a U, r²SCAN can turn an insulating sulfide or selenide with moments into a metal, as r²SCAN did GaV₄S₈ in our tests, though most such metals had no gap in HSE06 either.", "r²SCAN can give a metal moments that are too large, or that the real one lacks, and can choose the wrong order."], "caution": "Some of these results are doubtful; see the notes after them.", "values": {"formation_energy_eV_per_atom": -1.183, "energy_above_hull_meV_per_atom": 31, "cohesive_energy_eV_per_atom": 4.18, "band_gap_eV": 0.0, "states_at_fermi_level_per_eV_per_atom": 0.44, "unenhanced_sommerfeld_coefficient_mJ_per_K2_per_mol_of_atoms": 1.03, "density_g_per_cm3": 5.16, "volume_Å3_per_atom": 21.92, "magnetic_order": "ferromagnetic", "kind_of_order_is_decided_in_this_method": true, "net_moment_μB_per_formula_unit": 2.0, "dimensions_of_bonding": 3, "is_polar": false, "nearest_neighbours_Å": {"Zn–Se": 2.43, "Ti–Se": 2.61}, "neighbours": {"Zn": "4 Se at 2.43 Å [ZnSe₄ tetrahedron]", "Ti": "6 Se at 2.61 Å [TiSe₆ octahedron]", "Se": "1 Zn at 2.43 Å and 3 Ti at 2.61 Å"}, "shortest_distances_of_other_pairs_Å": {"Ti–Ti": 3.79}, "lowest_mixture_of_other_formulas": [{"formula": "Ti2Se3", "space_group": "P2_1/m", "share_of_atoms": 0.714, "formation_energy_eV_per_atom": -1.359, "structure_is_from": "OQMD"}, {"formula": "ZnSe", "space_group": "F-43m", "share_of_atoms": 0.286, "formation_energy_eV_per_atom": -0.851, "structure_is_from": "the Materials Project"}], "energy_above_that_mixture_meV_per_atom": 31}, "structure": {"origin_choice": 2, "cell": {"a": 10.707}, "sites": [["Zn", "8a", 0.125, 0.125, 0.125], ["Ti", "16d", 0.5, 0.5, 0.5], ["Se", "32e", 0.256, 0.256, 0.256]], "relaxed_in": "r²SCAN", "before_relaxation": {"source": "a calculated one from the Alexandria database", "space_group": "Fd-3m", "origin_choice": 2, "cell": {"a": 10.734}, "sites": [["Zn", "8a", 0.125, 0.125, 0.125], ["Ti", "16d", 0.5, 0.5, 0.5], ["Se", "32e", 0.2566, 0.2566, 0.2566]]}}, "notes_on_the_results": {"notes": ["Through its 4 Se, Zn shares corners with 12 Ti. Through its 6 Se, Ti shares edges with 6 Ti, and corners with 6 Zn.", "The Ti ions lie on a symmetry axis and, by a rough count from the net moment, may have their d level partly filled, and no run started from a Jahn–Teller distortion that alternates from ion to ion. So r²SCAN could have missed a gap that needs such a distortion, or an order of the orbitals or charges."]}, "run_times": {"relaxation_and_ground_state": ["The learned potential PET-MAD, first guess at the structure, which DFT may not use (14 atoms): 11 s on 4 vCPUs (Intel Xeon).", "r²SCAN single point, 3 runs (14 atoms): from 8 s (3×3×3 k-mesh, spin-polarised) to 22 s (6×6×6 k-mesh, spin-polarised, light settings) on 4 vCPUs (AMD EPYC), summing to 44 s.", "r²SCAN single point, 7 runs (spin-polarised): from 7 s (14 atoms, 7×7×7 k-mesh) to 42 s (28 atoms, 256 k-points) on 16 vCPUs (AMD EPYC), summing to 2.6 min.", "r²SCAN relaxation (14 atoms, 5×5×5 k-mesh, spin-polarised, 5 steps): 13 s on 16 vCPUs (AMD EPYC).", "r²SCAN single point with band energies, 2 runs (14 atoms, 8×8×8 k-mesh, spin-polarised): 8 s (bands at 2 k-points) and 14 s (bands at 47 k-points) on 16 vCPUs (AMD EPYC).", "Together these used 54 vCPU-minutes."]}}